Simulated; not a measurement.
{"reaction": "Sn(iPr)(NMe2)3 → SnH(iPr)(NMe2)2 + MeN=CH2", "what": "β-Hydride elimination from NMe2 in tris(dimethylamido)(isopropyl)tin, in the gas", "ligands": {"iPr": "isopropyl", "NMe2": "dimethylamido"}, "about": "Each species is calculated as one uncharged molecule in vacuum, in its lowest form found, whatever its form in a real solid, liquid or vapour. Molecules are chosen to fill series, and some have never been made.", "series": ["β-Hydride elimination from NMe2 in Sn(NMe2)3Z, in the gas"], "method": {"program": "The DFT code, in Gaussian basis sets, with all electrons and scalar relativity (X2C).", "structures": "Shapes, conformers and spins were searched with the learned potential OrbMol-v2. The lowest few of each spin were then relaxed in PBE0-D3(BJ), which also gave the harmonic vibrations. That used x2c-TZVPPall on C and H, and the energies' basis on other atoms.", "energies": "Single points on those structures, each with a search for lower electronic states, in x2c-TZVPPall (quadruple zeta from K on) with added diffuse functions, and with no counterpoise correction. Open shells are unrestricted, and so is a singlet where that lowers it. Each species has the spin that is lowest in ωB97M-V, which is the main method. ωB97M(2) is a double hybrid.", "CCSD(T)": "On restricted Hartree–Fock orbitals, in x2c-TZVPPall, plus MP2's change on going to x2c-QZVPPall with added diffuse functions. Hf to Hg instead have cc-pwCVTZ-PP and cc-pwCVQZ-PP, with core potentials. The valence is correlated, with any shells just under it, and the rest is frozen. It isn't extrapolated to a complete basis.", "thermal_terms": "An ideal gas at 1 bar, of rigid rotors with PBE0-D3(BJ)'s unscaled harmonic vibrations. The entropy of modes under about 100 cm⁻¹ is damped by Grimme's formula. Only one conformer counts, so entropies and free energies of floppy molecules are rough. All the methods share these terms, and the spin–orbit shift.", "charges_and_bond_orders": "Intrinsic charges and spin populations come from the DFT code's own form of intrinsic atomic orbitals, and bond orders are Wiberg–Mayer indices in similar orbitals.", "spin_orbit_coupling": "Its shift is that of self-consistent two-component PBE0, in a triple-zeta basis with spin–orbit core potentials on heavy atoms. A light degenerate radical has its first-order lowering instead, and a free F, Cl or Br atom has its hydride's shift plus that lowering (an atom's from the DFT code's built-in PBE atom)."}, "check_against_measurements": "This kind of step is unchecked, as the check had no such case. On 16 measured enthalpies of reductive elimination (of H2, CH4, SiH4 or a halogen, mostly from groups 13 and 14), ωB97M-V is off by a mean of 11 kJ/mol (3.7%), and passes the marks that were set beforehand.", "check_of_the_search": "Of 139 random reactions that were searched again, with 2.5 times the effort and other random starts, 0 of 263 species and 2 of 32 saddles came out over 4 kJ/mol lower. The largest fall in a barrier was 41 kJ/mol (13%). The reaction enthalpies moved by a mean of 0.1 kJ/mol (0.04%). That leaves out 1 whose repeat hadn't ended.", "products_less_reactants": {"enthalpy_at_298_K_kJ_per_mol": {"ωB97M-V": 101.8, "PBE0-D3(BJ)": 108.9, "r²SCAN-D4": 103.0, "ωB97M(2)": 104.1, "CCSD(T)": 101.8}, "agreement": "The 5 values agree on its sign. They span 7 kJ/mol, or 7% of ωB97M-V's.", "its_parts_kJ_per_mol": {"ωB97M-V electronic energy": 119.7, "spin–orbit shift": -0.1, "PBE0-D3(BJ) zero-point energy": -17.9, "heating to 298 K": 0.1}, "PBE0-D3(BJ)_entropy_at_298_K_J_per_mol_K": 181, "ωB97M-V_Gibbs_energy_at_1_bar_kJ_per_mol": {"298 K": 48, "500 K": 9, "700 K": -29}, "D3(BJ)_dispersion's_part_of_PBE0's_value_kJ_per_mol": 20.7}, "barrier": {"path": "One step, in the reactant's spin, in which a hydrogen moves from the ligand's β carbon to the centre, through a four-membered ring. No other mechanism was searched, and one may be faster.", "search": "It's the lowest found in 40 tries with the learned potential OrbMol-v2, refined in PBE0-D3(BJ). Only the potential's own saddle, which lies close by, was followed downhill to both sides.", "check_against_measurements": "This reaction counts as unchecked, as the check had too few cases like it. A check on 9 measured activation energies (of β-hydride elimination from alkyls of B, Al and Ga, and of the decay of SiH4, Si2H6 and GeH4) missed its marks, as only 5 gave a saddle in PBE0. With ωB97M-V added for such saddles, 9 of the same cases give one, and ωB97M-V is off by a mean of 10 kJ/mol (6.3%), and most on Si2H6, whose saddle lies under its products. Its changes between like molecules are 83% off, and too few are clear for a verdict.", "from_the_separate_reactants_to_the_saddle_without_tunnelling": {"enthalpy_at_298_K_kJ_per_mol": {"ωB97M-V": 236.3, "PBE0-D3(BJ)": 228.3, "r²SCAN-D4": 213.0, "ωB97M(2)": 239.1, "CCSD(T)": 237.8}, "agreement": "The 5 values agree on its sign. They span 26 kJ/mol, or 11% of ωB97M-V's.", "its_parts_kJ_per_mol": {"ωB97M-V electronic energy": 253.1, "spin–orbit shift": 0.0, "PBE0-D3(BJ) zero-point energy": -15.0, "heating to 298 K": -1.9}, "PBE0-D3(BJ)_entropy_at_298_K_J_per_mol_K": -8, "ωB97M-V_Gibbs_energy_at_1_bar_kJ_per_mol": {"298 K": 239, "500 K": 239, "700 K": 238}, "D3(BJ)_dispersion's_part_of_PBE0's_value_kJ_per_mol": -2.8}, "saddle_in_PBE0-D3(BJ)": {"imaginary_wavenumber_cm⁻¹": 815, "breaking": [{"bond": "C–H", "length_Å": 1.474, "order": 0.43}, {"bond": "Sn–N", "length_Å": 2.449, "order": 0.27}], "forming": [{"bond": "Sn–H", "length_Å": 1.955, "order": 0.33}], "moving_hydrogen's_intrinsic_charge_e": -0.12, "centre's_intrinsic_charge_e": 1.34, "atoms_Å": "Sn 0.000 0.000 0.000; C -2.093 1.446 -1.681; C -1.982 0.175 -0.856; C -2.268 -1.076 -1.668; H -1.396 1.439 -2.524; H -3.102 1.536 -2.096; H -1.893 2.338 -1.088; H -2.664 0.227 -0.007; H -1.582 -1.175 -2.513; H -3.282 -1.032 -2.078; H -2.187 -1.986 -1.072; C 1.530 2.361 -1.057; N 1.565 0.936 -0.840; C 2.904 0.440 -0.636; H 1.950 2.927 -0.214; H 2.108 2.617 -1.954; H 0.509 2.714 -1.198; H 3.427 0.976 0.171; H 2.887 -0.620 -0.384; H 3.504 0.567 -1.547; C 0.270 1.126 2.270; N -0.419 1.928 1.452; C -1.782 2.103 1.883; H -0.030 0.984 3.317; H 1.352 1.100 2.137; H 0.029 -0.289 1.934; H -2.315 2.777 1.210; H -1.839 2.531 2.893; H -2.347 1.152 1.918; C 0.236 -2.973 0.656; N 0.716 -1.926 -0.198; C 1.107 -2.404 -1.499; H 1.020 -3.723 0.839; H -0.631 -3.516 0.240; H -0.060 -2.571 1.630; H 1.437 -1.579 -2.134; H 1.945 -3.112 -1.421; H 0.294 -2.930 -2.028"}}, "rates": {"method": "Transition-state theory for this one path, with no tunnelling or recrossing. It's capped where the step or its reverse would outrun the collisions of hard spheres 5 Å across. It's the forward rate alone, in the high-pressure limit, so a small molecule at a reactor's pressure can be far slower, and a surface far faster. The rates aren't checked against measurements, and an error of 10 kJ/mol changes one 8-fold at 300 °C. The methods share their entropies, whose error can be tenfold too, and isn't in the spread.", "200 °C": {"log10_of_the_rate_per_s": {"ωB97M-V": -13.4, "PBE0-D3(BJ)": -12.5, "r²SCAN-D4": -10.8, "ωB97M(2)": -13.7, "CCSD(T)": -13.5}, "spread_across_methods_in_powers_of_ten": 2.9, "in_ωB97M-V": {"set_by": "the saddle", "ΔH_kJ_per_mol": 236, "log10_of_the_prefactor_of_exp(−ΔH/RT)_per_s": 12.7}}, "300 °C": {"log10_of_the_rate_per_s": {"ωB97M-V": -8.7, "PBE0-D3(BJ)": -7.9, "r²SCAN-D4": -6.6, "ωB97M(2)": -8.9, "CCSD(T)": -8.8}, "spread_across_methods_in_powers_of_ten": 2.4, "in_ωB97M-V": {"set_by": "the saddle", "ΔH_kJ_per_mol": 236, "log10_of_the_prefactor_of_exp(−ΔH/RT)_per_s": 12.8}}, "400 °C": {"log10_of_the_rate_per_s": {"ωB97M-V": -5.4, "PBE0-D3(BJ)": -4.7, "r²SCAN-D4": -3.6, "ωB97M(2)": -5.6, "CCSD(T)": -5.5}, "spread_across_methods_in_powers_of_ten": 2.0, "in_ωB97M-V": {"set_by": "the saddle", "ΔH_kJ_per_mol": 236, "log10_of_the_prefactor_of_exp(−ΔH/RT)_per_s": 12.9}}}, "species": [{"species": "Sn(iPr)(NMe2)3", "name": "tris(dimethylamido)(isopropyl)tin", "formula": "C9H25N3Sn", "spin": "singlet", "starts_relaxed": {"by the learned potential": 32, "by DFT, until clearly higher": 2}, "in_PBE0-D3(BJ)": {"bonds_to_the_centre": [{"ligand": "iPr", "count": 1, "distances_Å": {"Sn–C": 2.159}, "bond_order": 0.81, "relaxed_force_constant_N_per_m": 196, "ligand's_intrinsic_charge_e": -0.23}, {"ligand": "NMe2", "count": 1, "distances_Å": {"Sn–N": 2.021}, "bond_order": 0.8, "relaxed_force_constant_N_per_m": 266, "ligand's_intrinsic_charge_e": -0.38}, {"ligand": "NMe2", "count": 2, "distances_Å": {"Sn–N": 2.033}, "bond_order": 0.77, "relaxed_force_constant_N_per_m": 247, "ligand's_intrinsic_charge_e": -0.38}], "angles_degrees": {"C–Sn–N": [110, 117], "N–Sn–N": [101, 117]}, "centre's_charge_e": {"intrinsic": 1.37, "Bader": 2.0}, "dipole_moment_D": 1.28, "highest_filled_level_eV": -5.6, "orbital_gap_eV": 5.3, "zero_point_energy_kJ_per_mol": 886.8, "entropy_at_298_K_J_per_mol_K": 611, "strongest_harmonic_infrared_bands_[cm⁻¹,km/mol]": [[988, 321], [1239, 170], [2944, 487], [2952, 215], [2998, 392]], "atoms_Å": "Sn 0.000 0.000 0.000; C -2.275 1.292 -1.538; C -1.793 -0.112 -1.196; C -1.530 -0.939 -2.447; H -1.533 1.830 -2.134; H -3.196 1.249 -2.130; H -2.477 1.892 -0.649; H -2.548 -0.613 -0.584; H -0.764 -0.477 -3.074; H -2.439 -1.019 -3.053; H -1.194 -1.952 -2.214; C 2.369 0.195 -1.846; N 1.615 0.885 -0.833; C 1.657 2.318 -0.971; H 2.040 0.439 -2.870; H 3.434 0.458 -1.783; H 2.287 -0.886 -1.717; H 1.293 2.667 -1.951; H 1.052 2.797 -0.199; H 2.687 2.687 -0.864; C 0.786 1.462 2.502; N -0.319 1.190 1.617; C -1.578 1.118 2.311; H 0.895 0.711 3.302; H 0.656 2.437 2.991; H 1.724 1.495 1.944; H -2.396 0.906 1.617; H -1.807 2.076 2.798; H -1.601 0.346 3.098; C 1.959 -2.010 1.070; N 0.712 -1.869 0.361; C -0.213 -2.934 0.652; H 2.467 -2.939 0.775; H 1.833 -2.045 2.165; H 2.628 -1.179 0.837; H -1.150 -2.800 0.105; H 0.204 -3.903 0.345; H -0.462 -3.017 1.723"}}, {"species": "SnH(iPr)(NMe2)2", "name": "bis(dimethylamido)hydrido(isopropyl)tin", "formula": "C7H20N2Sn", "spin": "singlet", "starts_relaxed": {"by the learned potential": 32, "by DFT, until clearly higher": 2}, "in_PBE0-D3(BJ)": {"bonds_to_the_centre": [{"ligand": "H", "count": 1, "distances_Å": {"Sn–H": 1.726}, "bond_order": 0.87, "relaxed_force_constant_N_per_m": 201, "ligand's_intrinsic_charge_e": -0.18}, {"ligand": "iPr", "count": 1, "distances_Å": {"Sn–C": 2.165}, "bond_order": 0.82, "relaxed_force_constant_N_per_m": 194, "ligand's_intrinsic_charge_e": -0.24}, {"ligand": "NMe2", "count": 2, "distances_Å": {"Sn–N": 2.028}, "bond_order": 0.8, "relaxed_force_constant_N_per_m": 262, "ligand's_intrinsic_charge_e": -0.38}], "angles_degrees": {"C–Sn–H": [113], "C–Sn–N": [108, 115], "H–Sn–N": [104, 115], "N–Sn–N": [101]}, "centre's_charge_e": {"intrinsic": 1.17, "Bader": 1.81}, "dipole_moment_D": 1.28, "highest_filled_level_eV": -5.72, "orbital_gap_eV": 5.47, "zero_point_energy_kJ_per_mol": 689.7, "entropy_at_298_K_J_per_mol_K": 531, "strongest_harmonic_infrared_bands_[cm⁻¹,km/mol]": [[988, 168], [1238, 136], [1862, 182], [2939, 372], [3003, 259]], "atoms_Å": "Sn 0.000 0.000 0.000; H 1.276 1.146 0.192; C -1.929 1.778 1.603; C -1.958 0.824 0.419; C -2.509 1.490 -0.833; H -2.928 2.182 1.800; H -1.269 2.629 1.415; H -1.585 1.294 2.521; H -2.579 -0.042 0.666; H -2.558 0.802 -1.680; H -3.520 1.873 -0.655; H -1.895 2.343 -1.138; C -0.325 -1.769 2.419; N 0.202 -1.703 1.081; C 1.417 -2.463 0.924; H 0.366 -1.382 3.186; H -0.550 -2.810 2.689; H -1.260 -1.208 2.498; H 1.773 -2.400 -0.106; H 1.235 -3.522 1.147; H 2.231 -2.127 1.589; C -0.612 -1.786 -2.327; N 0.245 -0.718 -1.880; C 0.633 0.173 -2.942; H -0.101 -2.397 -3.084; H -1.552 -1.433 -2.785; H -0.867 -2.444 -1.493; H 1.293 0.958 -2.565; H 1.184 -0.372 -3.720; H -0.222 0.663 -3.438"}}, {"species": "MeN=CH2", "name": "N-methylmethanimine", "formula": "C2H5N", "smiles": "C=NC", "spin": "singlet"}], "run_times": ["search over shapes, conformers and spins, with the learned potential OrbMol-v2, 3 runs (8 to 38 atoms): 23 to 748 s each on 4 vCPUs (AMD EPYC).", "PBE0-D3(BJ) relaxations and vibrations, in the DFT code, 2 runs (30 to 38 atoms): 320 to 469 s each on 16 vCPUs (AMD EPYC).", "single points in four functionals, with PBE0's charges and bond orders, in the DFT code, 3 runs (30 to 38 atoms): 152 to 258 s each on 16 vCPUs (AMD EPYC).", "PBE0-D3(BJ) relaxations and vibrations, in the DFT code (8 atoms): 34 s on 4 vCPUs (AMD EPYC).", "single points in four functionals, with PBE0's charges and bond orders, in the DFT code (8 atoms): 23 s on 4 vCPUs (AMD EPYC).", "PBE0 single points without and with spin–orbit coupling, in the DFT code, 2 runs (38 atoms): 32 to 36 s each on 16 vCPUs (AMD EPYC).", "CCSD(T) in a triple-zeta basis, and MP2 in a quadruple-zeta one, in the DFT code, 3 runs (30 to 38 atoms): 40 to 85 s each on one H200.", "PBE0 single points without and with spin–orbit coupling, in the DFT code (30 atoms): 32 s on 8 vCPUs (AMD EPYC).", "PBE0 single points without and with spin–orbit coupling, in the DFT code (8 atoms): 4 s on 4 vCPUs (AMD EPYC).", "CCSD(T) in a triple-zeta basis, and MP2 in a quadruple-zeta one, in the DFT code (8 atoms): 6 s on 8 vCPUs (AMD EPYC).", "search for the saddle point, with the learned potential OrbMol-v2 (38 atoms): 2,563 s on 4 vCPUs (AMD EPYC).", "PBE0-D3(BJ) saddle search and vibrations, in the DFT code (38 atoms): 345 s on 16 vCPUs (AMD EPYC)."]}